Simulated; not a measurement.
{"material": "P6₃/m Ti₃Se₄(10-10) on P2₁3 CoSi(110)", "family": "joints between two conductors", "design": {"substrate": "CoSi", "film": "Ti3Se4", "fit": 1}, "method": "One abrupt interface between two stoichiometric slabs in vacuum, at 0 K, with the film strained to the substrate. Indices are on the axes of each space group's standard setting. Each crystal was relaxed beforehand in r²SCAN+rVV10 in VASP. The learned potential PET-MAD ranked its faces and endings, and with D3 chose the arrangement, and but for magnetic metals and some other magnets set the film's thinning and inner displacements and each slab's far face, which DFT holds as they are. r²SCAN+rVV10 in our DFT code (PAW, 480 eV, dipole correction) relaxed up to 6 Å on each side of the interface, and the same atoms of each slab alone, for up to three pairs of endings. The values are those of the pair with the highest work of separation less the cost of its two cuts, which is the potential's less what the bare slabs gain in DFT.", "check_against_measurements": {"summary": "The works were compared with published values for 30 pairs. The 6 pairs of solid elements, whose values rest on estimated surface energies, were 0.27 J/m² off (root mean square), but the 24 of a metal on a carbide, nitride or boride, mostly measured as liquid drops and then raised by 28% (the median by which the solid metals' calculated surface energies exceed their liquids' measured surface tensions), were 1.3 J/m² too high on average, and their differences hardly beat predicting none (1.15 against 1.26 J/m²). The work functions of 41 faces, nearly all of elements, were 0.31 eV off, and 0.11 eV too low on average. Works between other compounds, and the distance, are unchecked. About a fifth of the library was added after this comparison: most of its magnets, ordered alloys and semimetals, every crystal of over 24 atoms, and those with Pr, Nd or a noble gas.", "properties": {"work of separation": {"bar": "missed, with an error in a change of 1.18 J/m², against a bar of 0.45 and 1.44 for predicting no change", "least_change_taken_as_resolved": "1.45 J/m²"}, "contact potential": {"bar": "missed, with an error in a change of 0.41 eV, against a bar of 0.30 and 0.82 for predicting no change", "least_change_taken_as_resolved": "0.45 eV"}}}, "warnings": ["Nothing tests how far the two crystals would react in time, or whether this interface could be grown. Other faces, endings or oxygen contents can give very different values."], "substrate": {"formula": "CoSi", "space_group": "P2_13", "lattice_lengths_A": [4.376, 4.376, 4.376], "face": "(110)", "cells_in_the_ending": 1, "outer_planes_before_relaxing": "Si, CoSi at 0.6 Å, Co₂ at 1.4 Å, CoSi at 2.1 Å", "on_the_relaxed_bare_face": "each element's outermost atom lies at a depth of 0.0 Å for Si and 0.6 Å for Co", "bare_work_function_eV": 5.1}, "film": {"formula": "Ti3Se4", "space_group": "P6_3/m", "lattice_lengths_A": [9.857, 9.857, 3.568], "face": "(10-10)", "cells_in_the_ending": 1, "outer_planes_before_relaxing": "Ti, Se at 0.7 Å, Se at 1.5 Å, Ti at 2.2 Å", "on_the_relaxed_bare_face": "each element's outermost atom lies at a depth of 0.0 Å for Ti and 0.3 Å for Se", "note": "The lattice lengths are the unstrained crystal's, and the bare levels the strained film's.", "bare_work_function_eV": 3.66}, "fit": "3 cells of Ti₃Se₄(10-10) on 4 of CoSi(110), with [0001] along [1-12], in 108.3 Å² and 212 atoms; the film is strained by +2.5% and +0.1% in the plane and −1.0% along its normal", "values": {"work_of_separation_J_per_m2": 1.57, "shortest_distance_across_A": 2.29, "contact_potential_eV": -1.44}, "standard_errors": {}, "definitions": {"work_of_separation_J_per_m2": "The energy to part the interface into two relaxed slabs, with the film still strained.", "shortest_distance_across_A": "The shortest distance between an atom of the substrate and one of the film.", "contact_potential_eV": "The film's work function less the substrate's, on the bare faces that join."}, "search": ["the learned potential PET-MAD, with D3's dispersion, relaxed 96 placings of 3 pairs of endings, and has a work of separation of 1.67 J/m² for this one", "CoSi ends, before relaxing and in one cell of its face, in Si, CoSi at 0.6 Å, Co₂ at 1.4 Å, CoSi at 2.1 Å", "Ti₃Se₄ ends, before relaxing and in one cell of its face, in Ti, Se at 0.7 Å, Se at 1.5 Å, Ti at 2.2 Å"], "other_endings": ["in the same DFT with Ti₃Se₄ ending in Se₂, TiSe at 0.4 Å, Ti₂ at 1.7 Å, TiSe₂ at 3.0 Å, which ranks 0.92 J/m² behind: contact potential −0.40 eV and work of separation 0.66 J/m², with a bare work function of 4.70 eV for Ti₃Se₄ and Se–Si nearest across (its joined cell's furthest atom, of Ti, moved 0.31 Å)", "in the same DFT with Ti₃Se₄ ending in Se, Ti at 1.5 Å, Se₂ at 3.1 Å, which ranks 0.93 J/m² behind: contact potential −0.08 eV and work of separation 0.68 J/m², with a bare work function of 5.02 eV for Ti₃Se₄ and Se–Co nearest across (its joined cell's furthest atom, of Se, moved 2.31 Å; less sure, for a rearranged joined cell)"], "bonding": "shortest distance across 2.29 Å (Ti–Co, the film's atom first); contacts within 1.17 times their covalent radii and 0.7 Å of both atoms' shortest: Ti–Co 3.7 per nm² at 2.29–2.73 Å, Ti–Si 6.5 per nm² at 2.45–2.92 Å, Se–Co 0.9 per nm² at 2.49 Å", "structure": {"cell_A": [[8.752, 6.188, 0.0], [-8.752, 6.188, 0.0], [0.0, 0.0, 43.2]], "symbols": "Si Co Si Co Co Co Si Si Si Co Si Co Co Co Si Si Si Co Si Co Co Co Si Si Si Co Si Co Co Co Si Si Si Co Si Co Co Co Si Si Si Co Si Co Co Co Si Si Si Co Si Co Co Co Si Si Si Co Si Co Co Co Si Si Si Co Si Co Co Co Si Si Si Co Si Co Co Co Si Si Si Co Si Co Co Co Si Si Si Co Si Co Co Co Si Si Si Co Si Co Co Co Si Si Si Co Si Co Co Co Si Si Si Co Si Co Co Co Si Si Si Co Si Co Co Co Si Si Se Se Se Ti Ti Ti Ti Se Se Se Ti Se Se Ti Se Se Se Ti Ti Ti Ti Se Se Se Ti Se Se Ti Se Se Se Ti Ti Ti Ti Se Se Se Ti Se Se Ti Se Se Se Ti Ti Ti Ti Se Se Se Ti Se Se Ti Se Se Se Ti Ti Ti Ti Se Se Se Ti Se Se Ti Se Se Se Ti Ti Ti Ti Se Se Se Ti Se Se Ti", "substrate_atoms": 128, "positions_from_the_learned_potential_A": [[-1.73, 6.06, 7.3], [4.86, 5.53, 7.88], [-2.64, 9.84, 7.86], [-0.49, 9.35, 8.52], [-2.63, 7.71, 8.69], [7.03, 5.31, 9.44], [-0.4, 7.2, 9.19], [4.79, 4.65, 9.95], [-1.78, 9.26, 10.31], [-3.91, 8.62, 10.91], [-2.6, 6.78, 10.88], [-0.47, 6.19, 11.56], [6.1, 4.64, 11.8], [-1.72, 8.39, 12.44], [-0.41, 10.25, 12.43], [-3.97, 7.74, 13.01], [-1.78, 6.19, 13.39], [4.85, 5.54, 13.97], [-2.59, 9.87, 13.98], [-0.46, 9.28, 14.61], [-2.65, 7.73, 14.84], [7.03, 5.31, 15.52], [-0.41, 7.15, 15.52], [4.79, 4.67, 16.09], [-1.77, 9.3, 16.46], [-3.89, 8.62, 16.94], [-2.59, 6.72, 17.16], [-0.46, 6.21, 17.71], [6.09, 4.58, 17.94], [-1.71, 8.42, 18.55], [-0.43, 10.28, 18.69], [-3.88, 7.75, 19.07], [-6.1, 6.06, 7.3], [0.48, 5.53, 7.88], [1.74, 3.65, 7.86], [3.89, 3.16, 8.52], [1.75, 1.53, 8.69], [2.65, 5.31, 9.44], [-4.78, 7.2, 9.19], [0.41, 4.65, 9.95], [2.6, 3.07, 10.31], [0.47, 2.43, 10.91], [-6.97, 6.78, 10.88], [-4.84, 6.19, 11.56], [1.73, 4.64, 11.8], [2.65, 2.2, 12.44], [3.97, 4.06, 12.43], [0.41, 1.55, 13.01], [-6.15, 6.19, 13.39], [0.46, 5.53, 13.97], [1.77, 3.67, 13.97], [3.93, 3.1, 14.58], [1.72, 1.54, 14.84], [2.63, 5.31, 15.48], [-4.78, 7.14, 15.52], [0.4, 4.68, 16.1], [2.6, 3.15, 16.37], [0.46, 2.45, 16.95], [-6.97, 6.7, 17.11], [-4.82, 6.19, 17.73], [1.7, 4.55, 17.91], [2.73, 2.17, 18.37], [3.94, 4.07, 18.58], [0.59, 1.71, 19.0], [2.65, 6.06, 7.3], [0.48, 11.71, 7.88], [1.74, 9.84, 7.86], [3.89, 9.35, 8.52], [1.75, 7.71, 8.69], [-6.1, 5.31, 9.44], [3.97, 7.2, 9.19], [0.41, 10.84, 9.95], [2.6, 9.26, 10.31], [0.47, 8.62, 10.91], [1.78, 6.78, 10.88], [3.91, 6.19, 11.56], [1.73, 10.83, 11.8], [2.65, 8.39, 12.44], [-4.79, 4.06, 12.43], [0.41, 7.74, 13.01], [2.6, 6.19, 13.39], [0.46, 11.72, 13.98], [1.78, 9.86, 13.98], [3.91, 9.28, 14.62], [1.72, 7.73, 14.86], [-6.1, 5.29, 15.5], [3.96, 7.14, 15.52], [0.39, 10.84, 16.13], [2.58, 9.27, 16.48], [0.44, 8.62, 17.0], [1.77, 6.72, 17.2], [3.91, 6.18, 17.65], [1.69, 10.78, 17.93], [2.64, 8.39, 18.55], [-4.83, 4.07, 18.57], [0.44, 7.8, 19.13], [7.03, 6.06, 7.3], [-3.89, 5.53, 7.88], [-2.64, 3.65, 7.86], [-0.49, 3.16, 8.52], [6.12, 7.71, 8.69], [-1.72, 5.31, 9.44], [-0.4, 1.01, 9.19], [-3.97, 4.65, 9.95], [-1.78, 3.07, 10.31], [4.84, 8.62, 10.91], [6.15, 6.78, 10.88], [8.29, 6.19, 11.56], [-2.65, 4.64, 11.8], [-1.72, 2.2, 12.44], [-0.41, 4.06, 12.43], [4.79, 7.74, 13.01], [6.97, 6.19, 13.39], [-3.91, 5.53, 13.97], [-2.6, 3.67, 13.99], [-0.47, 3.09, 14.62], [6.09, 7.73, 14.86], [-1.73, 5.3, 15.5], [-0.42, 0.96, 15.51], [-3.97, 4.65, 16.1], [-1.78, 3.06, 16.51], [4.84, 8.6, 17.01], [6.16, 6.73, 17.24], [8.31, 6.2, 17.74], [-2.68, 4.57, 17.9], [-1.73, 2.15, 18.72], [-0.49, 4.09, 18.53], [4.71, 7.75, 19.12], [-4.6, 6.2, 35.9], [3.8, 3.6, 35.83], [1.74, 6.51, 35.52], [1.32, 4.01, 35.15], [-2.61, 6.48, 34.38], [-5.73, 7.79, 34.28], [2.07, 6.04, 33.0], [1.69, 3.49, 32.78], [-0.5, 6.59, 32.86], [-3.73, 8.06, 32.69], [-2.46, 6.26, 31.17], [1.88, 6.31, 30.44], [-4.47, 6.02, 29.63], [-0.13, 6.07, 28.91], [1.17, 4.24, 27.5], [-2.04, 5.67, 27.19], [-4.21, 8.75, 27.08], [-4.61, 6.23, 27.02], [3.14, 4.55, 25.92], [0.1, 5.73, 25.7], [-3.81, 8.17, 24.67], [-4.22, 5.66, 24.54], [2.36, 2.53, 24.45], [2.07, 6.05, 24.14], [3.37, 4.27, 22.75], [-3.99, 8.41, 22.06], [1.31, 4.06, 21.3], [2.66, 2.1, 20.64], [-1.68, 8.26, 35.9], [6.72, 5.66, 35.83], [4.66, 8.58, 35.52], [4.24, 6.07, 35.15], [0.31, 8.54, 34.38], [-2.81, 9.86, 34.28], [4.99, 8.1, 33.0], [4.61, 5.56, 32.78], [2.42, 8.65, 32.86], [-0.81, 10.12, 32.69], [0.46, 8.32, 31.17], [4.8, 8.37, 30.44], [-1.56, 8.09, 29.63], [2.78, 8.13, 28.91], [4.09, 6.3, 27.5], [0.87, 7.74, 27.19], [-1.29, 10.81, 27.08], [-1.7, 8.29, 27.02], [6.06, 6.6, 25.94], [3.03, 7.8, 25.71], [-0.88, 10.24, 24.66], [-1.3, 7.73, 24.55], [5.3, 4.59, 24.46], [5.0, 8.08, 24.13], [6.32, 6.23, 22.74], [-0.99, 10.42, 22.04], [4.49, 5.85, 21.13], [-2.81, 9.93, 20.35], [1.24, 10.32, 35.9], [0.88, 1.54, 35.83], [-1.18, 4.45, 35.52], [-1.6, 1.94, 35.15], [-5.53, 4.41, 34.38], [0.1, 11.92, 34.28], [-0.84, 3.98, 33.0], [-1.23, 1.43, 32.78], [-3.42, 4.52, 32.86], [-6.65, 5.99, 32.69], [-5.38, 4.2, 31.17], [-1.03, 4.24, 30.44], [1.36, 10.15, 29.63], [-3.05, 4.01, 28.91], [-1.75, 2.17, 27.5], [-4.96, 3.61, 27.19], [-7.12, 6.69, 27.08], [1.22, 10.36, 27.02], [0.22, 2.49, 25.93], [-2.82, 3.67, 25.71], [-6.73, 6.12, 24.62], [1.63, 9.79, 24.55], [-0.53, 0.47, 24.46], [-0.85, 3.97, 24.14], [0.41, 2.16, 22.74], [-6.91, 6.3, 21.96], [-1.63, 1.86, 21.18], [8.56, 6.06, 20.48]], "relaxed_positions_A": [[-1.73, 6.06, 7.3], [4.86, 5.53, 7.88], [-2.64, 9.84, 7.86], [-0.49, 9.35, 8.52], [-2.63, 7.71, 8.69], [7.03, 5.31, 9.44], [-0.4, 7.2, 9.19], [4.79, 4.65, 9.95], [-1.78, 9.26, 10.31], [-3.91, 8.62, 10.91], [-2.6, 6.78, 10.88], [-0.47, 6.19, 11.56], [6.1, 4.64, 11.8], [-1.72, 8.39, 12.44], [-0.41, 10.25, 12.43], [-3.97, 7.74, 13.01], [-1.78, 6.19, 13.39], [4.85, 5.54, 13.98], [-2.59, 9.87, 13.99], [-0.45, 9.28, 14.61], [-2.65, 7.73, 14.87], [7.03, 5.31, 15.56], [-0.42, 7.15, 15.54], [4.79, 4.67, 16.11], [-1.76, 9.3, 16.48], [-3.88, 8.63, 16.96], [-2.58, 6.72, 17.17], [-0.46, 6.21, 17.74], [6.07, 4.58, 17.99], [-1.71, 8.43, 18.57], [-0.43, 10.29, 18.74], [-3.88, 7.78, 19.09], [-6.1, 6.06, 7.3], [0.48, 5.53, 7.88], [1.74, 3.65, 7.86], [3.89, 3.16, 8.52], [1.75, 1.53, 8.69], [2.65, 5.31, 9.44], [-4.78, 7.2, 9.19], [0.41, 4.65, 9.95], [2.6, 3.07, 10.31], [0.47, 2.43, 10.91], [-6.97, 6.78, 10.88], [-4.84, 6.19, 11.56], [1.73, 4.64, 11.8], [2.65, 2.2, 12.44], [3.97, 4.06, 12.43], [0.41, 1.55, 13.01], [-6.15, 6.19, 13.39], [0.46, 5.54, 13.98], [1.77, 3.67, 13.97], [3.93, 3.1, 14.59], [1.72, 1.54, 14.87], [2.63, 5.31, 15.5], [-4.79, 7.15, 15.53], [0.4, 4.68, 16.11], [2.59, 3.15, 16.4], [0.44, 2.47, 16.98], [-6.97, 6.7, 17.12], [-4.82, 6.2, 17.76], [1.69, 4.55, 17.96], [2.75, 2.16, 18.39], [3.94, 4.08, 18.6], [0.62, 1.7, 19.03], [2.65, 6.06, 7.3], [0.48, 11.71, 7.88], [1.74, 9.84, 7.86], [3.89, 9.35, 8.52], [1.75, 7.71, 8.69], [-6.1, 5.31, 9.44], [3.97, 7.2, 9.19], [0.41, 10.84, 9.95], [2.6, 9.26, 10.31], [0.47, 8.62, 10.91], [1.78, 6.78, 10.88], [3.91, 6.19, 11.56], [1.73, 10.83, 11.8], [2.65, 8.39, 12.44], [-4.79, 4.06, 12.43], [0.41, 7.74, 13.01], [2.6, 6.19, 13.39], [0.46, 11.73, 13.99], [1.77, 9.86, 13.99], [3.91, 9.28, 14.62], [1.72, 7.73, 14.88], [-6.1, 5.29, 15.54], [3.96, 7.15, 15.52], [0.4, 10.84, 16.13], [2.59, 9.28, 16.49], [0.44, 8.63, 17.03], [1.77, 6.72, 17.2], [3.92, 6.2, 17.69], [1.67, 10.77, 17.96], [2.63, 8.39, 18.57], [-4.84, 4.08, 18.63], [0.44, 7.79, 19.16], [7.03, 6.06, 7.3], [-3.89, 5.53, 7.88], [-2.64, 3.65, 7.86], [-0.49, 3.16, 8.52], [6.12, 7.71, 8.69], [-1.72, 5.31, 9.44], [-0.4, 1.01, 9.19], [-3.97, 4.65, 9.95], [-1.78, 3.07, 10.31], [4.84, 8.62, 10.91], [6.15, 6.78, 10.88], [8.29, 6.19, 11.56], [-2.65, 4.64, 11.8], [-1.72, 2.2, 12.44], [-0.41, 4.06, 12.43], [4.79, 7.74, 13.01], [6.97, 6.19, 13.39], [-3.92, 5.54, 13.99], [-2.61, 3.66, 14.0], [-0.47, 3.1, 14.62], [6.1, 7.73, 14.89], [-1.73, 5.29, 15.52], [-0.42, 0.96, 15.52], [-3.97, 4.65, 16.11], [-1.79, 3.06, 16.52], [4.83, 8.6, 17.04], [6.18, 6.74, 17.24], [8.32, 6.2, 17.77], [-2.7, 4.56, 17.93], [-1.72, 2.14, 18.78], [-0.52, 4.11, 18.56], [4.71, 7.76, 19.15], [-4.59, 6.17, 35.99], [3.81, 3.57, 35.92], [1.75, 6.49, 35.61], [1.33, 3.98, 35.24], [-2.6, 6.45, 34.46], [-5.72, 7.77, 34.36], [2.08, 6.02, 33.09], [1.7, 3.47, 32.87], [-0.49, 6.56, 32.95], [-3.72, 8.03, 32.78], [-2.45, 6.23, 31.26], [1.89, 6.28, 30.53], [-4.47, 6.0, 29.72], [-0.13, 6.05, 29.0], [1.18, 4.21, 27.59], [-2.04, 5.65, 27.28], [-4.2, 8.72, 27.17], [-4.6, 6.2, 27.1], [3.16, 4.51, 26.01], [0.1, 5.73, 25.8], [-3.81, 8.19, 24.72], [-4.24, 5.67, 24.62], [2.37, 2.52, 24.52], [2.08, 6.02, 24.22], [3.37, 4.23, 22.78], [-4.01, 8.38, 22.09], [1.29, 4.04, 21.35], [2.62, 2.04, 20.67], [-1.67, 8.23, 35.99], [6.72, 5.64, 35.92], [4.66, 8.55, 35.61], [4.25, 6.04, 35.24], [0.32, 8.51, 34.46], [-2.8, 9.83, 34.36], [5.0, 8.08, 33.09], [4.61, 5.53, 32.87], [2.42, 8.62, 32.95], [-0.8, 10.09, 32.78], [0.47, 8.3, 31.26], [4.81, 8.34, 30.53], [-1.55, 8.06, 29.72], [2.79, 8.11, 29.0], [4.09, 6.27, 27.59], [0.88, 7.71, 27.28], [-1.28, 10.78, 27.17], [-1.69, 8.27, 27.1], [6.07, 6.57, 26.01], [3.02, 7.79, 25.79], [-0.9, 10.25, 24.71], [-1.31, 7.74, 24.62], [5.28, 4.59, 24.52], [5.01, 8.07, 24.22], [6.32, 6.21, 22.79], [-0.98, 10.42, 22.06], [4.5, 5.83, 21.18], [-2.8, 9.91, 20.38], [1.24, 10.3, 35.99], [0.89, 1.51, 35.92], [-1.17, 4.42, 35.61], [-1.59, 1.92, 35.24], [-5.52, 4.39, 34.46], [0.11, 11.89, 34.36], [-0.84, 3.95, 33.09], [-1.22, 1.4, 32.87], [-3.41, 4.5, 32.95], [-6.64, 5.97, 32.78], [-5.37, 4.17, 31.26], [-1.02, 4.22, 30.53], [1.37, 10.12, 29.72], [-3.04, 3.98, 29.0], [-1.74, 2.15, 27.59], [-4.95, 3.58, 27.28], [-7.12, 6.66, 27.17], [1.23, 10.33, 27.1], [0.22, 2.46, 26.01], [-2.83, 3.66, 25.79], [-6.76, 6.11, 24.7], [1.6, 9.79, 24.62], [-0.55, 0.47, 24.53], [-0.86, 3.98, 24.23], [0.41, 2.18, 22.86], [-6.95, 6.3, 22.03], [-1.61, 1.87, 21.26], [8.54, 6.11, 20.49]], "largest_force_eV_per_A": 0.029}, "run_times": ["structure search with the learned potential PET-MAD and D3 (212 atoms): 844 s on 16 vCPUs (AMD EPYC).", "r²SCAN+rVV10 relaxation of a slab in our DFT code, 7 runs (84 to 212 atoms): 119 to 852 s each on 16 vCPUs (AMD EPYC, Intel Xeon).", "r²SCAN+rVV10 single point of a slab in our DFT code, 3 runs (212 atoms): 515 to 684 s each on 60 vCPUs (AMD EPYC).", "r²SCAN+rVV10 single point of a slab in our DFT code, 4 runs (84 to 128 atoms): 165 to 203 s each on 16 vCPUs (AMD EPYC)."]}